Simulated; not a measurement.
{"formula": "Cu2GeTeSe2", "space_group": "Imm2", "property": "electric field gradients and quadrupole couplings", "method": {"name": "r²SCAN", "program": "dft", "known_error": "In our tests on 74 crystals, 83 quadrupole couplings of various elements lay typically 10% from the measured ones, and within 25% four times in five, though small ones can be far off."}, "notes": ["The gradients are for atoms at rest. Vzz is the tensor's principal value of largest size. A coupling is the size of eQVzz/h, for the isotope's tabulated quadrupole moment Q (Stone, IAEA, INDC(NDS)-0833, 2021).", "Spin–orbit coupling is left out, which can move the gradients at and beside Te. In our tests it moved some heavy elements' by next to nothing, and Bi's in Bi₂Se₃ by over half.", "The remaining notes are on the crystal's structure and ground state.", "r²SCAN puts Cu's and Ag's filled d levels too high, so such a compound's gap is typically 0.6 to 1.1 eV too narrow, and can close."], "caution": "Some of these results are doubtful; see the notes after them.", "structure": {"cell": {"a": 4.068, "b": 11.94, "c": 5.729}, "sites": [["Cu", "4d", 0, 0.3241, 0], ["Ge", "2a", 0, 0, 0.0609], ["Te", "2b", 0, 0.5, 0.2599], ["Se", "4d", 0, 0.1717, 0.2751]], "relaxed_in": "r²SCAN", "starting_structure": "a calculated one from the Open Quantum Materials Database"}, "values": {"sites": {"Cu": {"Vzz_1e21_V_per_m2": 2.85, "asymmetry": 0.26, "Vzz_axis": "at 59° to its shortest bond (to Se)", "isotope": "63Cu", "quadrupole_coupling_size_MHz": 15.1, "highest_NQR_line_MHz": 7.65}, "Ge": {"Vzz_1e21_V_per_m2": -4.29, "asymmetry": 0.61, "isotope": "73Ge", "quadrupole_coupling_size_MHz": 20.3, "highest_NQR_line_MHz": 3.28}, "Te": {"Vzz_1e21_V_per_m2": -46.6, "asymmetry": 0.39}, "Se": {"Vzz_1e21_V_per_m2": 30.8, "asymmetry": 0.0}}}, "ground_state": {"method": "r²SCAN", "program": "dft", "energy_above_hull_meV_per_atom": 11, "magnetic_order": "none"}, "notes_on_the_results": {"notes": ["By Löwdin's projections, Cu's d orbitals hold 9.80 electrons, and dxy + dx²−y² − (dxz + dyz)/2 − dz² is +0.01, with z along the axis of Vzz. These counts move charge from anions to cations, so they compare only between sites with like neighbours, and to about 0.03 electron. A positive imbalance makes Vzz more positive, but uneven p orbitals, which aren't counted, often outweigh it.", "At Ge, Te and Se, a coarser mesh of k-points may change the gradient by up to a quarter, or by 0.04 × 10²¹ V/m² where it is small."]}, "run_times": {"this_property": ["r²SCAN single point with electric field gradients, 2 runs (6 atoms): 17 s (1,536 k-points) and 23 s (3,000 k-points) on 16 vCPUs (AMD EPYC).", "r²SCAN single point (6 atoms, 648 k-points): 35 s on 4 vCPUs (AMD EPYC).", "Together these used 13 vCPU-minutes."]}}